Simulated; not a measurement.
{"formula": "Sc4Mg5Zr", "space_group": "P4/mmm", "property": "electric field gradients and quadrupole couplings", "method": {"name": "r²SCAN", "program": "dft", "known_error": "In our tests on 74 crystals, none a known magnet or with a U, 83 quadrupole couplings lay typically 10% from the measured ones, but small ones can be far off, and in four salts with nearly degenerate d orbitals Fe's Mössbauer splittings were mostly 1.6 to 3 times too large."}, "notes": ["The gradients are for atoms at rest. Vzz is the tensor's principal value of largest size. A coupling is the size of eQVzz/h, for the isotope's tabulated quadrupole moment Q (Stone, IAEA, INDC(NDS)-0833, 2021). A site's number counts its element's sites in the structure's order.", "The gradients are those of the magnetic state, whose order, uneven filling of the orbitals or slight distortion can give a site a gradient or an asymmetry that the structure's symmetry forbids. Where it makes a site's atoms differ, the largest is given. An NQR line leaves out the hyperfine field of that order, which would split it."], "caution": "Some of these results are doubtful; see the notes after them.", "structure": {"cell": {"a": 3.556, "c": 18.16}, "sites": [["Sc", "2g", 0, 0, 0.1008], ["Sc", "2g", 0, 0, 0.3049], ["Mg", "1c", 0.5, 0.5, 0], ["Mg", "2h", 0.5, 0.5, 0.2028], ["Mg", "2h", 0.5, 0.5, 0.4028], ["Zr", "1b", 0, 0, 0.5]], "relaxed_in": "r²SCAN", "starting_structure": "a calculated one from the Alexandria database"}, "values": {"sites": {"Sc1": {"Vzz_1e21_V_per_m2": 0.15, "asymmetry": 0.0, "Vzz_axis": "along c", "isotope": "45Sc", "quadrupole_coupling_size_MHz": 0.773, "highest_NQR_line_MHz": 0.166}, "Sc2": {"Vzz_1e21_V_per_m2": -0.73, "asymmetry": 0.0, "Vzz_axis": "along c", "isotope": "45Sc", "quadrupole_coupling_size_MHz": 3.9, "highest_NQR_line_MHz": 0.836}, "Mg1": {"Vzz_1e21_V_per_m2": 0.04, "asymmetry": 0.0, "isotope": "25Mg", "quadrupole_coupling_size_MHz": 0.209, "highest_NQR_line_MHz": 0.063}, "Mg2": {"Vzz_1e21_V_per_m2": -0.21, "asymmetry": 0.0, "isotope": "25Mg", "quadrupole_coupling_size_MHz": 1.02, "highest_NQR_line_MHz": 0.306}, "Mg3": {"Vzz_1e21_V_per_m2": 0.21, "asymmetry": 0.0, "isotope": "25Mg", "quadrupole_coupling_size_MHz": 1.0, "highest_NQR_line_MHz": 0.301}, "Zr": {"Vzz_1e21_V_per_m2": 1.86, "asymmetry": 0.0, "isotope": "91Zr", "quadrupole_coupling_size_MHz": 7.93, "highest_NQR_line_MHz": 2.38}}}, "ground_state": {"method": "r²SCAN", "program": "dft", "energy_above_hull_meV_per_atom": 33, "magnetic_order": "antiferromagnetic", "kind_of_order_is_decided_in_this_method": false}, "notes_on_the_results": {"notes": ["At Mg1, Mg2, Mg3 and Zr, a coarser mesh of k-points may change the gradient by up to a quarter, or by 0.04 × 10²¹ V/m² where it is small.", "The remaining notes are on the crystal's structure and ground state.", "The magnetic order is undecided, since the lowest states are too close to rank with confidence. DFT often gives a metal weak moments that the real one lacks, so this one's may not be real."]}, "run_times": {"this_property": ["r²SCAN single point with electric field gradients, 2 runs (10 atoms, spin-polarised): 90 s (800 k-points) and 1.8 min (1,734 k-points) on 16 vCPUs (AMD EPYC)."]}}